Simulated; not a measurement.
{"formula": "Fr2P3", "space_group": "Fmmm", "property": "spin–orbit splittings at the band edges", "method": {"name": "r²SCAN with spin–orbit coupling", "program": "dft", "known_error": "In our tests on 11 semiconductors with no atom heavier than tellurium, r²SCAN's split-off energies were typically 5% under the measured ones (in Carrier and Wei, arXiv:cond-mat/0403409), while its gaps are usually too narrow, and its spin splittings have had only one test against measurement (Sakano et al., arXiv:1205.3005)."}, "notes": ["The bands, and so the gap, were made self-consistent with spin–orbit coupling, with no atom moved.", "The crystal has an inversion, which with time reversal keeps every level twofold, so no band's spins are split.", "Coordinates of k are in the reciprocal axes of the conventional cell.", "The remaining notes are on the crystal's structure and ground state.", "Nearly all the compounds of Fr from which the hull is built are copies of like elements' compounds, so a missing competing phase is likelier than usual."], "caution": "The crystal's structure or ground state is in some doubt; see the notes after the results.", "structure": {"cell": {"a": 9.55, "b": 10.189, "c": 15.083}, "sites": [["Fr", "8f", 0.25, 0.25, 0.25], ["Fr", "8h", 0, 0.2106, 0], ["P", "8i", 0, 0, 0.3564], ["P", "16n", 0.1944, 0, 0.4287]], "relaxed_in": "r²SCAN+rVV10", "starting_structure": "a guess, made by putting other elements into another crystal's structure, with its cell estimated from like compounds, by learned potentials and a fit to DFT's volumes"}, "values": {"r²SCAN_gap_without_the_coupling_eV": 1.01, "r²SCAN_gap_with_the_coupling_eV": 1.01, "valence_top_at": "zone-boundary point k = (0, 1, 0)", "conduction_bottom_at": "zone-boundary point k = (0, 1, 0)", "valence_spin_splitting_meV": 0, "valence_spin_splitting_coefficient_α_eV_Å": 0, "conduction_spin_splitting_meV": 0, "conduction_spin_splitting_coefficient_α_eV_Å": 0}, "ground_state": {"method": "r²SCAN+rVV10", "program": "dft", "energy_above_hull_meV_per_atom": 0, "magnetic_order": "none"}, "notes_on_the_results": {"notes": ["Without the coupling, neither edge is a threefold level that lies clear of the other bands, so no split-off energy is given.", "The remaining notes are on the crystal's structure and ground state.", "At its size, the gap in r²SCAN+rVV10 is typically 20 to 40% too narrow, by our tests, and can be under half the real one."]}, "run_times": {"this_property": ["r²SCAN single point, 2 runs (10 atoms): 13 s (32 k-points) and 34 s (128 k-points) on 4 vCPUs (Intel Xeon).", "r²SCAN single point with band energies, 2 runs (10 atoms, 32 k-points): 14 s (bands at 14 k-points) and 34 s (bands at 56 k-points) on 4 vCPUs (Intel Xeon).", "r²SCAN+SOC single point with band energies (10 atoms, 32 k-points, with a search for the band edges over many further k-points): 93 s on 16 vCPUs (AMD EPYC).", "Together these used 31 vCPU-minutes."]}}